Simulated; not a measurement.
{"formula": "MoP2", "space_group": "Cmc2_1", "property": "Bader charges", "method": {"name": "r²SCAN, with Bader's analysis of the density", "program": "our DFT code", "known_error": "In our tests on over 100 crystals, our DFT code's and VASP's mean charges of an element differed by 0.01 e in the median, and by about 0.3 e at most, in perchlorates, where our DFT code's match a calculation with all the electrons."}, "notes": ["Sites are numbered by element in the order of the structure's list, and are given only where an element's atoms differ by 0.05 e or more.", "A Bader charge is not an oxidation state: in a salt it's usually smaller, and in an alloy it also counts how the atoms share the space.", "Our own script averages the atoms' charges, and gives any maximum of the density on a bond between two like atoms of a non-metal or metalloid to those atoms.", "Electrons between the atoms, as in an electride, count as an atom's unless the density has a maximum there."], "caution": "The crystal's structure or ground state is in some doubt; see the notes after the results.", "values": {"mean_charges_e": {"Mo": 0.89, "P": -0.45}, "charges_of_unlike_sites_e": {"P1": -0.38, "P2": -0.51}, "mean_basin_volumes_Å3": {"Mo": 13.2, "P": 15.5}}, "structure": {"cell": {"a": 3.16, "b": 11.199, "c": 5.004}, "sites": [["Mo", "4a", 0, 0.0934, 0], ["P", "4a", 0, 0.2996, 0.1967], ["P", "4a", 0, 0.4312, 0.881]], "relaxed_in": "r²SCAN", "starting_structure": "a calculated one from the Materials Project"}, "ground_state": {"method": "r²SCAN", "program": "our DFT code", "energy_above_hull_meV_per_atom": 0, "magnetic_order": "none"}, "notes_on_the_results": {"notes": ["The remaining notes are on the crystal's structure and ground state.", "Learned potentials relaxed some other structures of this formula and put them higher, and DFT didn't calculate them, so one may still be lower."]}, "run_times": {"this_property": ["Our DFT code, r²SCAN single point with Bader charges (6 atoms, 1,080 k-points): 14 s on 4 vCPUs (AMD EPYC)."]}}